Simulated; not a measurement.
{"formula": "Cs2CdFe(CN)6", "space_group": "Fm-3m", "property": "Seebeck coefficient against doping and temperature", "of": {"carriers": "electrons"}, "method": {"name": "Boltzmann equation at a constant relaxation time, on HSE06's bands with spin–orbit coupling", "program": "The DFT code and BoltzTraP2 26.3.1", "known_error": "In our only tests with gaps over 1 eV in r²SCAN, on three oxides and TiCoSb, whose gaps reach 2.2 eV, it fell short of all 14 measured coefficients, typically by a third. Our tests had bands that were fitted to HSE06's levels at fewer k-points."}, "notes": ["Each mass is that of one parabolic band with as many electrons and the same conductivity or Seebeck coefficient.", "While one sign of carrier conducts, the coefficient depends on how the relaxation time changes with energy, and not on its length. The second set of values has scattering in proportion to the density of states, which in doped crystals missed measurements by more, nearly always falling short, and sometimes had the wrong sign.", "Doping only moves the Fermi level in the static crystal's bands, which is crude at 10²¹ per cm³. Phonon drag and polarons are left out, and whether the crystal can be so doped or so heated isn't calculated.", "The remaining notes are on the crystal's structure and ground state.", "The gap in r²SCAN is typically 20 to 30% too narrow, by our tests."], "caution": "Some of these results are doubtful; see the notes after them.", "values": {"net_doping_per_cm3": [1e+18, 1e+19, 1e+20, 1e+21], "seebeck_coefficient_microvolt_per_K": {"300 K": [-424, -232, -77, -45], "600 K": [-514, -318, -140, -92], "900 K": [-593, -396, -217, -139]}, "seebeck_coefficient_with_scattering_by_density_of_states_microvolt_per_K": {"300 K": [-377, -188, -46, null], "600 K": [-461, -265, -86, 55], "900 K": [-517, -319, -131, 21]}, "conductivity_over_relaxation_time_1e18_per_ohm_m_s": {"300 K": [0.047, 0.47, 4.4, 18], "600 K": [0.043, 0.43, 3.9, 18], "900 K": [0.034, 0.33, 3.0, 16]}, "fermi_level_above_the_conduction_band_bottom_eV": {"300 K": [-0.06, 0.0, 0.12, 0.4], "600 K": [-0.18, -0.06, 0.1, 0.35], "900 K": [-0.34, -0.16, 0.04, 0.29]}, "conductivity_mass_in_electron_masses": {"300 K": [0.6, 0.6, 0.64, 1.5], "600 K": [0.65, 0.66, 0.72, 1.6], "900 K": [0.84, 0.85, 0.94, 1.7]}, "seebeck_mass_in_electron_masses": {"300 K": [0.58, 0.58, 0.57, 1.5], "600 K": [0.59, 0.59, 0.59, 1.6], "900 K": [0.72, 0.73, 0.8, 1.8]}, "highest_power_factor_over_relaxation_time_1e10_W_per_m_K2_s": {"300 K": null, "600 K": 15, "900 K": 31}, "doping_at_that_power_factor_per_cm3": {"300 K": null, "600 K": 1e+21, "900 K": 1e+21}, "seebeck_coefficient_at_that_power_factor_microvolt_per_K": {"300 K": null, "600 K": -92, "900 K": -139}, "with_a_coefficient_of_at_least_100_microvolt_per_K": {"highest_power_factor_over_relaxation_time_1e10_W_per_m_K2_s": {"300 K": 3.1, "600 K": 7.6}, "doping_at_that_power_factor_per_cm3": {"300 K": 4e+19, "600 K": 9e+19}, "seebeck_coefficient_at_that_power_factor_microvolt_per_K": {"300 K": -136, "600 K": -147}}, "gap_of_these_bands_eV": 5.67}, "structure": {"cell": {"a": 10.711}, "sites": [["Cs", "8c", 0.25, 0.25, 0.25], ["Cd", "4a", 0, 0, 0], ["Fe", "4b", 0.5, 0.5, 0.5], ["C", "24e", 0.325, 0, 0], ["N", "24e", 0.216, 0, 0]], "relaxed_in": "r²SCAN", "starting_structure": "a calculated one from the Materials Project"}, "ground_state": {"method": "r²SCAN", "program": "dft", "energy_above_hull_meV_per_atom": 12, "magnetic_order": "none"}, "notes_on_the_results": {"notes": ["HSE06's levels were calculated at every k-point. A rough fit to them, from r²SCAN's bands, served only to choose the first of those k-points.", "The bands have a gap of 5.67 eV, against a gap of 4.68 eV in r²SCAN with spin–orbit coupling.", "Within 0.3 eV of their bottom, the conduction bands have minima at Γ (one valley).", "The sums count the calculated bands' states within 1.2 eV of the band edges, with BoltzTraP2's limit on the Fermi function's argument (fd._FD_XMAX) set to 60. For the second set, our script finds the mean squared velocity at each energy in bins of 0.005 meV, on up to eight randomly shifted k-meshes.", "BoltzTraP2 interpolated the bands from 23 k-points that symmetry leaves distinct, and misses further points near the edges by about 2 meV. As a check, the sums were repeated with those further points in the interpolation, with other random shifts. That changes the given tables of Seebeck coefficients and conductivities by 5% or less, with a coefficient's size taken as at least 86 μV/K and at most 500. Any that it changes by over 10%, or doesn't give, is null, as is an axis's coefficient wherever its conductivity is. So is any mass or power factor that rests on one, or itself changes by over 10%, or whose best doping isn't settled.", "The highest power factor is sought among the dopings of 10¹⁷ to 10²¹ per cm³ that give the coefficient the carriers' own sign, and leave the Fermi level within 0.5 eV of the gap. At 600 and 900 K it is still rising at one of those limits. At 600 K its coefficient is under 100 μV/K in size, so the carriers' own conduction of heat would leave a poor thermoelectric."]}, "run_times": {"this_property": ["r²SCAN+SOC single point with band energies, 4 runs (16 atoms, 3×3×3 k-mesh): from 7 s (bands at 4 k-points) to 26 s (bands at 55 k-points) on 16 vCPUs, summing to 59 s.", "r²SCAN+SOC single point with band energies, 2 runs (16 atoms, 3×3×3 k-mesh): 11 s (bands at 2 k-points) and 22 s (bands at 3 k-points) on 4 vCPUs (AMD EPYC).", "Gaussian-process model of a hybrid's correction to the bands, 5 runs: 1 to 3 s each on 4 vCPUs (Intel Xeon), summing to 9 s.", "HSE06+SOC single point with band energies, 4 runs (16 atoms, 16 k-points, light settings): from 71 s (bands at 8 k-points) to 1.8 min (bands at 18 k-points) on 16 vCPUs, summing to 5.4 min.", "HSE06+SOC single point with band energies (16 atoms, 16 k-points, bands at 77 k-points, light settings): 29 min on 16 vCPUs (Intel Xeon).", "BoltzTraP2, band interpolation and Boltzmann transport, 2 runs (16 atoms, 12 bands): 20 s (23 irreducible k-points) and 20 s (59 irreducible k-points) on 4 vCPUs (AMD EPYC).", "BoltzTraP2, band interpolation and search for valleys (16 atoms, 12 bands, 23 irreducible k-points): 3 s on 4 vCPUs (AMD EPYC).", "Together these used 9.5 vCPU-hours."]}}